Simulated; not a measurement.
{"formula": "MnFe2Ni9", "space_group": "P4/mmm", "property": "magnetic ground state among collinear orders", "method": {"name": "r²SCAN", "program": "dft", "known_error": "On metals of V to Ni other than oxides and halides in our tests, it told rightly whether a magnet has a net moment or is an antiferromagnet in 82 of 96, made strong magnets' net moments 14% too large on average, and gave moments to 13 of 22 that have no magnetic order."}, "notes": ["The moments are spins alone, and a site's is that within a sphere whose radius is about 0.4 of its atom's shortest bond.", "A label such as Ni1 counts that element's sites, in the structure's order.", "Moments that are too large can reverse the polarisation's sign, as they do in iron.", "In our tests r²SCAN made most magnetic metals' net moments too large, a few by over half. A weak moment can be several times too large, and even a large one may not be real."], "caution": "Some of these results are doubtful; see the notes after them.", "values": {"magnetic_order": "ferromagnetic", "kind_of_order_is_decided_in_this_method": true, "net_moment_μB_per_formula_unit": 16.31, "magnetisation_T": 1.45, "site_moments_μB": {"Mn": 3.58, "Fe": 3.18, "Ni1": 0.79, "Ni2": 0.81, "Ni3": 0.8, "Ni4": 0.8}, "spin_polarisation_at_fermi_level_percent": -38, "list_of_orders": [{"order": "parallel spins", "energy_meV_per_magnetic_atom": 0}, {"order": "spins opposed in 1/5 of the Fe–Fe pairs at 3.53 Å and none of the Fe–Mn pairs at 3.53 Å", "energy_meV_per_magnetic_atom": 43}, {"order": "spins opposed in 1/10 of the Fe–Fe pairs at 3.53 Å and half of the Fe–Mn pairs at 3.53 Å", "energy_meV_per_magnetic_atom": 64}, {"order": "Fe opposed to Mn (spins opposed in none of the Fe–Fe pairs at 3.53 Å and all of the Fe–Mn pairs at 3.53 Å)", "energy_meV_per_magnetic_atom": 65}, {"order": "spins opposed in all of the Fe–Fe pairs at 3.53 Å and none of the Fe–Mn pairs at 3.53 Å", "energy_meV_per_magnetic_atom": 136}]}, "structure": {"cell": {"a": 3.526, "c": 10.581}, "sites": [["Mn", "1a", 0, 0, 0], ["Fe", "2g", 0, 0, 0.3334], ["Ni", "1c", 0.5, 0.5, 0], ["Ni", "2e", 0, 0.5, 0.5], ["Ni", "2h", 0.5, 0.5, 0.3353], ["Ni", "4i", 0, 0.5, 0.1707]], "relaxed_in": "r²SCAN", "starting_structure": "a calculated one from the Alexandria database"}, "ground_state": {"method": "r²SCAN", "program": "dft", "energy_above_hull_meV_per_atom": 0}, "notes_on_the_results": {"notes": ["By their coarse meshes of k-points, the list's energies can be several meV off.", "The polarisation is averaged over about 0.1 eV, and is negative since it favours the minority spin.", "This is the lowest state found from 14 collinear starts. The list's distances and energies, per Mn or Fe or Ni atom, are from rougher runs with fewer k-points, on the structure relaxed from parallel spins. With the two compared states relaxed and with the full k-points, the best other state lies 43 meV per Mn or Fe or Ni atom higher. The list leaves out further states, from +102 up."]}}